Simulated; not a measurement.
{"formula": "NH4Fe(HPO3)2", "space_group": "P6_3mc", "property": "infrared spectrum", "method": {"name": "r²SCAN+U+rVV10 (U = 2.5 eV on Fe), from the harmonic vibrations at Γ and the Born charges, with those charges from Berry phases, and with the electronic permittivity in HSE06", "program": "dft", "known_error": "In our tests of r²SCAN on 200 measured infrared and Raman lines of 41 crystals, half of the frequencies were within 1.6% and nine in ten within 7%, soft ones worst, but no intensity was compared with a measurement; none of those tests was on a magnet."}, "notes": ["In our tests HSE06's electronic permittivity was 5% below the measured one in MnO, and 7 to 25% below PBEsol+U's in four oxides.", "By symmetry, the optical modes are 16E2, seen in Raman spectra alone; 12A1 + 15E1, seen in both Raman and infrared spectra; and 3A2 + 13B1 + 3B2, seen in neither.", "Only a few kinds of bond are examined in naming a mode's motion, so it may also stretch others.", "The magnetic order has less symmetry than the atoms, and the modes are averaged over its domains, so any splitting that it causes is left out.", "The lines are at their harmonic, transverse frequencies, and a negative one is imaginary. Stability away from Γ wasn't calculated. Intensities are areas, averaged over directions and for a mole of the formula as it's written. A relative one has the largest as 100, and is null where symmetry forbids the line. Brackets give the direction of the field that is absorbed. Only the main shares of the kinetic energy are given.", "Harmonic stretches of bonds to H lie several per cent above the real ones.", "The remaining notes are on the crystal's structure and ground state.", "In our tests on oxides, the gap in r²SCAN with a U missed measured ones by 0.5 eV on average, and was about as often too wide as too narrow.", "r²SCAN+U+rVV10 can choose the wrong magnetic order, or give one to a crystal that really has none."], "structure": {"cell": {"a": 5.338, "c": 12.665}, "sites": [["N", "2b", "1/3", "2/3", 0], ["H", "2a", 0, 0, 0.2393], ["H", "2b", "1/3", "2/3", 0.0807], ["H", "2b", "1/3", "2/3", 0.5599], ["H", "6c", 0.2295, 0.7705, 0.972], ["Fe", "2b", "1/3", "2/3", 0.2965], ["P", "2a", 0, 0, 0.3491], ["P", "2b", "1/3", "2/3", 0.6705], ["O", "6c", 0.1566, 0.8434, 0.3893], ["O", "6c", 0.4921, 0.5079, 0.703]], "relaxed_in": "r²SCAN+U+rVV10 (U = 2.5 eV on Fe)", "starting_structure": "a calculated one from the Materials Cloud three-dimensional crystals database, as copied in the data set Massive Atomic Diversity"}, "values": {"infrared_active_lines": 27, "strongest_line_cm-1": null, "as_calculated_for_the_unstable_structure": {"strongest_line_cm-1": 1030, "its_intensity_km_per_mol": 3238, "total_intensity_km_per_mol": 11927, "highest_polar_longitudinal_frequency_cm-1": 3473, "lines": [{"frequency_cm-1": -408, "symmetry": "A2", "relative_intensity": null, "raman_active": false, "kinetic_energy": "H 96%", "motion": "turns NH₄ groups"}, {"frequency_cm-1": -408, "symmetry": "B2", "relative_intensity": null, "raman_active": false, "kinetic_energy": "H 96%", "motion": "turns NH₄ groups"}, {"frequency_cm-1": -109, "symmetry": "E2", "relative_intensity": null, "raman_active": true, "kinetic_energy": "H 79%", "motion": "turns NH₄ groups"}, {"frequency_cm-1": -106, "symmetry": "E1 (⊥ c)", "relative_intensity": 1, "raman_active": true, "kinetic_energy": "H 86%", "motion": "turns NH₄ groups"}, {"frequency_cm-1": 53, "symmetry": "E2", "relative_intensity": null, "raman_active": true, "kinetic_energy": "O 35%, Fe 24%, P 22%"}, {"frequency_cm-1": 79, "symmetry": "B2", "relative_intensity": null, "raman_active": false, "kinetic_energy": "O 99%", "motion": "turns HPO₃ groups"}, {"frequency_cm-1": 80, "symmetry": "A2", "relative_intensity": null, "raman_active": false, "kinetic_energy": "O 99%", "motion": "turns HPO₃ groups"}, {"frequency_cm-1": 81, "symmetry": "B1", "relative_intensity": null, "raman_active": false, "kinetic_energy": "O 43%, P 29%, Fe 27%", "motion": "shifts HPO₃ groups"}, {"frequency_cm-1": 100, "symmetry": "E2", "relative_intensity": null, "raman_active": true, "kinetic_energy": "O 63%, P 16%"}, {"frequency_cm-1": 114, "symmetry": "E1 (⊥ c)", "relative_intensity": 2, "raman_active": true, "kinetic_energy": "O 66%"}, {"frequency_cm-1": 164, "symmetry": "E1 (⊥ c)", "relative_intensity": 2, "raman_active": true, "kinetic_energy": "N 60%, H 19%", "motion": "shifts NH₄ groups"}, {"frequency_cm-1": 166, "symmetry": "E2", "relative_intensity": null, "raman_active": true, "kinetic_energy": "N 57%, H 20%, O 18%", "motion": "shifts NH₄ groups"}, {"frequency_cm-1": 183, "symmetry": "A2", "relative_intensity": null, "raman_active": false, "kinetic_energy": "O 98%", "motion": "turns HPO₃ groups"}, {"frequency_cm-1": 184, "symmetry": "B2", "relative_intensity": null, "raman_active": false, "kinetic_energy": "O 98%", "motion": "turns HPO₃ groups"}, {"frequency_cm-1": 208, "symmetry": "B1", "relative_intensity": null, "raman_active": false, "kinetic_energy": "N 39%, O 22%, P 22%"}, {"frequency_cm-1": 225, "symmetry": "A1 (∥ c)", "relative_intensity": 5, "raman_active": true, "kinetic_energy": "N 65%, H 18%", "motion": "shifts NH₄ groups"}, {"frequency_cm-1": 241, "symmetry": "E1 (⊥ c)", "relative_intensity": 2, "raman_active": true, "kinetic_energy": "O 66%, P 24%"}, {"frequency_cm-1": 242, "symmetry": "E2", "relative_intensity": null, "raman_active": true, "kinetic_energy": "O 61%, P 20%"}, {"frequency_cm-1": 242, "symmetry": "A1 (∥ c)", "relative_intensity": 2, "raman_active": true, "kinetic_energy": "P 48%, O 33%, Fe 16%", "motion": "shifts HPO₃ groups"}, {"frequency_cm-1": 263, "symmetry": "E1 (⊥ c)", "relative_intensity": 19, "raman_active": true, "kinetic_energy": "O 51%, Fe 35%"}, {"frequency_cm-1": 265, "symmetry": "E2", "relative_intensity": null, "raman_active": true, "kinetic_energy": "O 53%, Fe 34%"}, {"frequency_cm-1": 281, "symmetry": "B1", "relative_intensity": null, "raman_active": false, "kinetic_energy": "N 39%, P 30%, O 20%"}, {"frequency_cm-1": 298, "symmetry": "E2", "relative_intensity": null, "raman_active": true, "kinetic_energy": "O 77%, Fe 20%", "motion": "turns HPO₃ groups"}, {"frequency_cm-1": 299, "symmetry": "E1 (⊥ c)", "relative_intensity": 38, "raman_active": true, "kinetic_energy": "O 76%, Fe 21%", "motion": "turns HPO₃ groups"}, {"frequency_cm-1": 314, "symmetry": "A1 (∥ c)", "relative_intensity": 2, "raman_active": true, "kinetic_energy": "Fe 56%, O 22%"}, {"frequency_cm-1": 324, "symmetry": "B1", "relative_intensity": null, "raman_active": false, "kinetic_energy": "Fe 61%, P 22%, O 16%"}, {"frequency_cm-1": 445, "symmetry": "E2", "relative_intensity": null, "raman_active": true, "kinetic_energy": "O 75%, P 19%", "motion": "bends HPO₃ groups"}, {"frequency_cm-1": 445, "symmetry": "E1 (⊥ c)", "relative_intensity": 0, "raman_active": true, "kinetic_energy": "O 75%, P 19%", "motion": "bends HPO₃ groups"}, {"frequency_cm-1": 491, "symmetry": "E2", "relative_intensity": null, "raman_active": true, "kinetic_energy": "O 78%, P 16%", "motion": "bends HPO₃ groups"}, {"frequency_cm-1": 491, "symmetry": "E1 (⊥ c)", "relative_intensity": 0, "raman_active": true, "kinetic_energy": "O 78%, P 16%", "motion": "bends HPO₃ groups"}, {"frequency_cm-1": 534, "symmetry": "A1 (∥ c)", "relative_intensity": 7, "raman_active": true, "kinetic_energy": "O 51%, P 47%", "motion": "bends HPO₃ groups"}, {"frequency_cm-1": 557, "symmetry": "B1", "relative_intensity": null, "raman_active": false, "kinetic_energy": "O 57%, P 41%", "motion": "bends HPO₃ groups"}, {"frequency_cm-1": 646, "symmetry": "A1 (∥ c)", "relative_intensity": 7, "raman_active": true, "kinetic_energy": "O 62%, P 33%", "motion": "bends HPO₃ groups"}, {"frequency_cm-1": 673, "symmetry": "B1", "relative_intensity": null, "raman_active": false, "kinetic_energy": "O 64%, P 29%", "motion": "bends HPO₃ groups"}, {"frequency_cm-1": 1006, "symmetry": "B1", "relative_intensity": null, "raman_active": false, "kinetic_energy": "O 89%", "motion": "stretches P–O symmetrically"}, {"frequency_cm-1": 1007, "symmetry": "A1 (∥ c)", "relative_intensity": 0, "raman_active": true, "kinetic_energy": "O 89%", "motion": "stretches P–O symmetrically"}, {"frequency_cm-1": 1010, "symmetry": "E1 (⊥ c)", "relative_intensity": 0, "raman_active": true, "kinetic_energy": "H 78%, P 16%", "motion": "bends HPO₃ groups"}, {"frequency_cm-1": 1013, "symmetry": "E2", "relative_intensity": null, "raman_active": true, "kinetic_energy": "H 89%", "motion": "bends HPO₃ groups"}, {"frequency_cm-1": 1019, "symmetry": "E2", "relative_intensity": null, "raman_active": true, "kinetic_energy": "H 55%, P 30%", "motion": "bends HPO₃ groups"}, {"frequency_cm-1": 1022, "symmetry": "E1 (⊥ c)", "relative_intensity": 26, "raman_active": true, "kinetic_energy": "H 64%, P 20%, O 16%", "motion": "bends HPO₃ groups"}, {"frequency_cm-1": 1029, "symmetry": "E2", "relative_intensity": null, "raman_active": true, "kinetic_energy": "O 58%, P 36%", "motion": "stretches P–O antisymmetrically"}, {"frequency_cm-1": 1030, "symmetry": "E1 (⊥ c)", "relative_intensity": 100, "raman_active": true, "kinetic_energy": "O 53%, P 38%", "motion": "stretches P–O antisymmetrically"}, {"frequency_cm-1": 1060, "symmetry": "A1 (∥ c)", "relative_intensity": 8, "raman_active": true, "kinetic_energy": "O 91%", "motion": "stretches P–O symmetrically"}, {"frequency_cm-1": 1072, "symmetry": "E1 (⊥ c)", "relative_intensity": 45, "raman_active": true, "kinetic_energy": "O 49%, H 35%, P 16%", "motion": "stretches P–O antisymmetrically"}, {"frequency_cm-1": 1072, "symmetry": "E2", "relative_intensity": null, "raman_active": true, "kinetic_energy": "O 49%, H 35%, P 16%", "motion": "stretches P–O antisymmetrically"}, {"frequency_cm-1": 1077, "symmetry": "B1", "relative_intensity": null, "raman_active": false, "kinetic_energy": "O 89%", "motion": "stretches P–O symmetrically"}, {"frequency_cm-1": 1391, "symmetry": "E1 (⊥ c)", "relative_intensity": 19, "raman_active": true, "kinetic_energy": "H 83%, N 15%", "motion": "bends NH₄ groups"}, {"frequency_cm-1": 1392, "symmetry": "E2", "relative_intensity": null, "raman_active": true, "kinetic_energy": "H 83%, N 15%", "motion": "bends NH₄ groups"}, {"frequency_cm-1": 1502, "symmetry": "A1 (∥ c)", "relative_intensity": 6, "raman_active": true, "kinetic_energy": "H 87%", "motion": "bends NH₄ groups"}, {"frequency_cm-1": 1511, "symmetry": "B1", "relative_intensity": null, "raman_active": false, "kinetic_energy": "H 88%", "motion": "bends NH₄ groups"}, {"frequency_cm-1": 1679, "symmetry": "E2", "relative_intensity": null, "raman_active": true, "kinetic_energy": "H 100%", "motion": "bends NH₄ groups"}, {"frequency_cm-1": 1681, "symmetry": "E1 (⊥ c)", "relative_intensity": 2, "raman_active": true, "kinetic_energy": "H 100%", "motion": "bends NH₄ groups"}, {"frequency_cm-1": 2485, "symmetry": "A1 (∥ c)", "relative_intensity": 2, "raman_active": true, "kinetic_energy": "H 97%", "motion": "stretches P–H"}, {"frequency_cm-1": 2487, "symmetry": "B1", "relative_intensity": null, "raman_active": false, "kinetic_energy": "H 97%", "motion": "stretches P–H"}, {"frequency_cm-1": 2559, "symmetry": "A1 (∥ c)", "relative_intensity": 1, "raman_active": true, "kinetic_energy": "H 97%", "motion": "stretches P–H"}, {"frequency_cm-1": 2560, "symmetry": "B1", "relative_intensity": null, "raman_active": false, "kinetic_energy": "H 97%", "motion": "stretches P–H"}, {"frequency_cm-1": 3362, "symmetry": "A1 (∥ c)", "relative_intensity": 4, "raman_active": true, "kinetic_energy": "H 100%", "motion": "stretches N–H symmetrically"}, {"frequency_cm-1": 3364, "symmetry": "B1", "relative_intensity": null, "raman_active": false, "kinetic_energy": "H 100%", "motion": "stretches N–H symmetrically"}, {"frequency_cm-1": 3418, "symmetry": "E1 (⊥ c)", "relative_intensity": 37, "raman_active": true, "kinetic_energy": "H 92%", "motion": "stretches N–H antisymmetrically"}, {"frequency_cm-1": 3418, "symmetry": "E2", "relative_intensity": null, "raman_active": true, "kinetic_energy": "H 92%", "motion": "stretches N–H antisymmetrically"}, {"frequency_cm-1": 3453, "symmetry": "A1 (∥ c)", "relative_intensity": 31, "raman_active": true, "kinetic_energy": "H 92%", "motion": "stretches N–H antisymmetrically"}, {"frequency_cm-1": 3472, "symmetry": "B1", "relative_intensity": null, "raman_active": false, "kinetic_energy": "H 92%", "motion": "stretches N–H antisymmetrically"}]}}, "ground_state": {"method": "r²SCAN+U+rVV10", "program": "dft", "energy_above_hull_meV_per_atom": 37, "magnetic_order": "antiferromagnetic"}, "notes_on_the_results": {"notes": ["No line or strength counts as a value, since the structure is unstable.", "The Born charges, as means over directions and each element's atoms, are −0.63 for N, 0.25 for H, 3.91 for Fe, 3.26 for P and −1.88 for O. A line's dipole needn't follow from the mean Born charges, since their principal values run from −0.29 to 0.80 for H, from 2.84 to 4.44 for Fe, from 1.32 to 4.16 for P and from −3.61 to −1.02 for O.", "An imaginary frequency means that in r²SCAN+U+rVV10 the crystal would distort along that vibration. Moving the atoms along the vibration at 408i cm⁻¹ would lower the space group to P6_3."]}, "run_times": {"this_property": ["r²SCAN+U+rVV10 finite-difference Γ-point phonons with their ground state (64 atoms, 45 k-points, spin-polarised): 67 min on 16 vCPUs (AMD EPYC).", "r²SCAN+U+rVV10 single point with Berry-phase polarisation, 59 runs (64 atoms, 72 k-points, spin-polarised): 38 s to 3.5 min each on 16 vCPUs, summing to 81 min.", "HSE06 single point (64 atoms, 8 k-points, spin-polarised): 3.0 min on 16 vCPUs (Intel Xeon).", "HSE06 DFPT permittivity and Born charges with their ground state (64 atoms, 8 k-points, further k-points of its own for the field's response, spin-polarised): 8.2 min on 32 vCPUs (AMD EPYC).", "Together these used 45 vCPU-hours."]}}